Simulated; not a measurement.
{"formula": "NiCu", "space_group": "Pmmn", "property": "magnetocrystalline anisotropy and orbital moments", "method": {"name": "r²SCAN with spin–orbit coupling, in the projected form, by second variation, summed by tetrahedra", "program": "dft", "known_error": "On 20 ferromagnetic metals in our tests, given their measured structures and orders, it had the measured easy direction for 16 and the anisotropy constant within a factor of two for 10, but another order can reverse its sign. r²SCAN has no unique form for spins that can tilt. On 60 random magnets with small cells, in the DFT code but with smearing, older PAW data and coarser k-meshes, the spin–orbit part in its multicollinear form, which we trust less, differed from the projected form's by a median of 21%, and had the other sign for 6. In the projected form, second variation came within 10% of self-consistent runs for 56 of the 58 of those that had both."}, "notes": ["The anisotropy is for 0 K, and includes the dipolar energy. We haven't tested the orbital moments against measurements.", "The remaining notes are on the crystal's structure and ground state.", "r²SCAN can give a metal moments that are too large, or that the real one lacks, and can choose the wrong order."], "caution": "The crystal's structure or ground state is in some doubt; see the notes after the results.", "structure": {"origin_choice": 2, "cell": {"a": 2.492, "b": 3.501, "c": 5.01}, "sites": [["Ni", "2a", 0.25, 0.25, 0.1173], ["Cu", "2a", 0.25, 0.25, 0.6258]], "relaxed_in": "r²SCAN", "starting_structure": "a calculated one from the Alexandria database"}, "values": {"anisotropy_constant_MJ_per_m3": 1.08, "anisotropy_energy_meV_per_magnetic_atom": 0.15, "easy_axis": "a", "hard_axis": "c", "direction_is_clear_of_the_k_point_error": true, "orbital_moments_μB": {"spins along a": {"Ni": 0.059}, "spins along b": {"Ni": 0.047}}}, "ground_state": {"method": "r²SCAN", "program": "dft", "energy_above_hull_meV_per_atom": 49, "magnetic_order": "antiferromagnetic", "kind_of_order_is_decided_in_this_method": false}, "notes_on_the_results": {"notes": ["In the calculated order, spins are parallel out to 4.29 Å, and opposed in all of the Ni–Ni pairs at 4.40 Å and in none at 4.98 Å. The real crystal's pattern can be another.", "Spin–orbit coupling is added to the collinear state by second variation. In r²SCAN the spin moments within atomic spheres are Ni ±0.59 μB.", "The easiest direction is a. Spins along b cost 0.148 meV per magnetic atom more, and along c, the hardest, 0.299. The barrier between the first two is K = 1.08 MJ/m³, to within about 0.06 from the k-points and how they are summed.", "In meV per magnetic atom, the energy along b less that along a is made of +0.140 from spin–orbit coupling in second variation with smearing, +0.007 from removing the smearing and +0.001 from the dipolar fields between the atoms (without a sample's shape). Half the change in each element's spin–orbit energy is Ni +0.128, Cu +0.009. That splits what two elements cause together equally between them, and would add up to the first part if second order were exact.", "Orbital moments are means over a site's atoms, projected on orthogonalised (Löwdin) atomic orbitals, in second variation, and positive where parallel to the atom's spin.", "The dipolar part is summed over the spin density of the run without spin–orbit coupling. It leaves out each atom's field on itself, taking an atom to be all the points that lie nearest to it.", "In its projected form, r²SCAN sees the spin density only along the direction that is being tested, so a tilt of the spins away from that direction has no exchange field.", "The finest k-mesh has 3,888 points. The directions' energies are summed on it by tetrahedra, which have no smearing but converge more slowly with the k-mesh. The density, the spin and orbital moments and the elements' shares have a Gaussian smearing of 0.1 eV. The PAW data and the cutoff, of 528 eV, are the defaults of the DFT code.", "The remaining notes are on the crystal's structure and ground state.", "Another structure of this formula, one from the Materials Project in space group R-3m, lies 10 meV per atom below the crystal.", "The magnetic order is undecided, since the lowest states are too close to rank with confidence."]}, "run_times": {"this_property": ["r²SCAN single point (8 atoms, 486 k-points, spin-polarised): 46 s on 4 vCPUs (Intel Xeon).", "NumPy and SciPy, dipolar sum over the spin density: 6 s on 4 vCPUs (Intel Xeon).", "r²SCAN single point with force-theorem magnetic anisotropy, continued from the converged state (8 atoms, 486 k-points, 3,888-point k-mesh for the non-self-consistent bands, spin-polarised): 9.8 min on 4 vCPUs (Intel Xeon).", "Together these used 43 vCPU-minutes."]}}